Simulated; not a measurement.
{"kind": "the pinning of a ferroelectric domain wall by a point defect", "material": "AlN", "phase": "wurtzite (P6₃mc), whose non-polar parent has flat hexagonal layers. That phase is assumed, and needn't be the stable one, nor switch in practice", "condition": "on its own relaxed lattice", "wall": "180° wall on (21-30), an IDB* with a kink every 2½ cells, whose step moves those kinks", "defect": "In in place of Al, neutral", "site": "at (0.333, 0.667, 0) of the non-polar parent's cell", "method": "Plane-wave PAW DFT at 0 K, with no applied field and no zero-point energy, in our DFT code, whose builds are named with the runs below. The main method is r²SCAN+rVV10, on whose forces the structures were relaxed. The periodic cell has 324 sites and two walls, and is 27 Å long. Its vectors are held at the clean cell's, midway through a step. The defect repeats every 8.2 Å along the wall, one to 123 Å², and every energy is for that area. One wall was put at 8 places, 1.0 Å apart. At each, the defect began on its own site, wherever the switching had carried that, and its diffusion wasn't searched. Deep in a domain the defect lies 8.5 Å or more from either wall. Each time DFT relaxed it, the learned potential PET-MAD then relaxed 11 shaken copies, and DFT tried the lowest other forms that it found, and those from the wall's other places, if any. A wall's stated distance leaves out any slide or lean of under a fifth of a step. At its lowest place, the host's moves and any empty site count from a clean cell whose wall lies only about there, which can shift them by 0.1 Å or more. A climbing elastic band joins each place to the next. It began on the clean wall's path, and on another too where PET-MAD found a lower one from other orders of the moving rows. The values in r²SCAN, PBEsol, LDA and HSE06 are single points on the main method's structures, stretched to each one's own lattice, which tend to agree better than separate relaxations would. Our DFT code's energies are on a shifted 2×2×1 k-mesh, at a cutoff of 540 eV (510 in HSE06). Its search for lower electronic states was on for each of those points, which were closed shells, without spin.", "numerical_checks": "For 55 cases in AlN, GaN and ZnO, a cell of 1.5 or 2 times the area, with longer columns, changed 54 bindings by 0.012 eV on average (7% of their mean size, and 0.15 eV at most, though some under 0.04 eV rose by half or more), and one by 0.22 eV, or 46% (GaN's N vacancy with a charge of +3, which took another form in the wider cell). But the barrier through the defect, less the clean wall's, fell in 46 of the 47 that have one, on average by about 100% of its mean size, and in nine enough to change its sign. For three defects in PbTiO₃, at 2.25 times the area, those two changes were 27% and 87%. For six at HfO₂'s Pbca wall, at twice the area, they were 7% and 104%, and for a charged vacancy the second changed sign. At another of HfO₂'s (010) walls three bindings fell by 8 to 38%, most for a charged vacancy that had held the wall partway through a step. So barriers, and such bindings, hold only for the cell that is named. Other walls of fluorites, and the niobates, hadn't been compared so. In 16 cases VASP's bindings on the same structures differed by 4% on average. Three times as many shaken copies changed none of 15 defects in AlN, HfO₂ and PbTiO₃ by over 1 meV, but shakes can miss a lower form altogether. Only fluorites can have had such starts, and the method says if they did. ", "series": ["The 180° wall on (21-30), an IDB* with a kink every 2½ cells, whose step moves those kinks, in AlN, on its own relaxed lattice, with a defect at (0.333, 0.667, 0) of the non-polar parent's cell, in a supercell of 324 sites, changing the defect", "The 180° wall on (21-30), an IDB* with a kink every 2½ cells, whose step moves those kinks, in AlN, with In in place of Al, neutral, at (0.333, 0.667, 0) of the non-polar parent's cell, changing the cell's width"], "lab_check": "No measured barrier or binding energy was found, nor any directly measured wall energy, so those are unchecked. The main method met five of six marks on walls' structure and gap, which were set beforehand. At GaN's (10-10) wall one domain's Ga layers lie 7.5 pm along c from the other's N layers, against a measured 8 ± 1 (7% less), and the wall expands by 4.7 pm, against 0 ± 4, which is the miss (1.7% of the planes' spacing; Labat et al., doi:10.1021/acsnano.5b03857). That plane is lower than (11-20), as is seen. The gap there is unchanged within 0.4%, where luminescence suggests a fall of 0.55% (arXiv:1607.04036). That met its mark only barely, so small changes of a gap shouldn't be trusted. In GaN with 31% Sc, the steps between facing columns are 2% larger for the metals, and 15% smaller for N, than those imaged in a film that its authors modelled at that share (arXiv:2312.08645).", "frame": "The wall lies in the xy plane, with the domain A above it and B below, and a step moves it upwards, so that B grows. From the non-polar parent, A's cations are shifted against its anions towards +x, and B's towards −x, and at a 90° wall both towards +z as well. A row is a line of atoms along x.", "meanings": "The binding energy is how far the lowest of the wall's places lies below the defect deep in the domain that it prefers. It's about zero or negative for a defect that repels the wall. The highest climb is the largest rise from any place to a later one as the wall passes, where steps beyond those calculated are taken to have the clean barrier.", "binding_energy_eV": {"r²SCAN+rVV10": 0.026, "r²SCAN": 0.026, "PBEsol": 0.019, "LDA": 0.019, "HSE06": 0.024}, "energy_deep_in_B_less_that_deep_in_A_eV": {"r²SCAN+rVV10": 0.0, "r²SCAN": 0.0, "PBEsol": 0.0, "LDA": 0.0, "HSE06": 0.0}, "clean_wall's_barrier_eV": {"r²SCAN+rVV10": 1.518, "r²SCAN": 1.519, "PBEsol": 1.397, "LDA": 1.448, "HSE06": 1.497}, "barrier_of_the_step_through_the_defect_upwards_and_downwards_eV": {"r²SCAN+rVV10": [1.384, 1.394], "r²SCAN": [1.389, 1.399], "PBEsol": [1.279, 1.287], "LDA": [1.325, 1.334], "HSE06": [1.373, 1.383]}, "highest_climb_to_pass_the_defect_upwards_and_downwards_eV": {"r²SCAN+rVV10": [1.718, 1.705], "r²SCAN": [1.715, 1.702], "PBEsol": [1.574, 1.565], "LDA": [1.629, 1.62], "HSE06": [1.68, 1.668]}, "agreement": "The methods agree on the sign of the defect's binding energy to the wall, and span 27% of the largest value. The methods agree on the sign of the barrier of the step through the defect, as the mean of its two directions, less the clean wall's, and span 12% of the largest value. The methods agree on the sign of the highest climb to pass the defect, in the harder direction, less the clean wall's barrier, and span 11% of the largest value.", "as_the_wall_passes": {"states": ["defect deep in A", "wall 3.4 Å below the defect", "top of band 1", "wall 2.4 Å below the defect", "top of band 2", "wall 1.4 Å below the defect", "top of band 3", "wall 0.3 Å below the defect", "top of band 4", "wall 0.7 Å above the defect", "top of band 5", "wall 1.7 Å above the defect", "top of band 6", "wall 2.7 Å above the defect", "top of band 7", "wall 3.7 Å above the defect", "defect deep in B"], "energies_eV": {"r²SCAN+rVV10": [0.0, -0.026, 1.544, 0.095, 1.655, 0.082, 1.642, 0.158, 1.542, 0.148, 1.692, 0.161, 1.69, 0.106, 1.618, -0.013, 0.0], "r²SCAN": [0.0, -0.026, 1.542, 0.093, 1.654, 0.088, 1.647, 0.163, 1.552, 0.153, 1.688, 0.158, 1.689, 0.104, 1.618, -0.014, 0.0], "PBEsol": [0.0, -0.019, 1.423, 0.088, 1.523, 0.068, 1.503, 0.135, 1.414, 0.127, 1.555, 0.148, 1.553, 0.097, 1.488, -0.01, 0.0], "LDA": [0.0, -0.019, 1.476, 0.091, 1.578, 0.074, 1.562, 0.144, 1.469, 0.135, 1.61, 0.152, 1.609, 0.099, 1.542, -0.01, 0.0], "HSE06": [0.0, -0.024, 1.519, 0.087, 1.624, 0.083, 1.618, 0.155, 1.528, 0.145, 1.651, 0.15, 1.656, 0.098, 1.59, -0.012, 0.0]}}, "in_r²SCAN+rVV10": {"clean_wall_energy_mJ_per_m2": 292, "single_domain": {"lattice_Å": {"a": 3.104, "c": 4.973}, "change_of_polarisation_as_the_wall_passes_by_Berry_phases_µC_per_cm2": 269.7}, "deep_in_A": {"In in place of Al": {"distances_to_the_nearest_counter_ions_Å": [2.09, 2.09, 2.09, 2.11, 3.04], "Bader_charge": 1.56}, "furthest_move_of_a_host_atom": "N, by 0.21 Å"}, "deep_in_B": {"In in place of Al": {"distances_to_the_nearest_counter_ions_Å": [2.09, 2.09, 2.09, 2.11, 3.04], "Bader_charge": 1.56}, "furthest_move_of_a_host_atom": "N, by 0.21 Å"}, "at_the_lowest_of_the_wall's_places": {"In in place of Al": {"distances_to_the_nearest_counter_ions_Å": [2.09, 2.09, 2.1, 2.11, 3.04], "Bader_charge": 1.56}, "furthest_move_of_a_host_atom": "N, by 0.22 Å"}}, "from_the_last_filled_level_to_the_first_empty_one_on_the_k-mesh_deep_in_A_deep_in_B_and_at_the_lowest_place_eV": {"r²SCAN+rVV10": [5.28, 5.28, 5.23], "HSE06": [6.07, 6.07, 6.02], "with_the_walls_and_no_defect": {"r²SCAN+rVV10": 5.4, "HSE06": 6.16}}, "structure_in_r²SCAN+rVV10": {"about": "The atoms within 3.9 Å of the defect at the lowest of the wall's places, in Å from it.", "atoms": ["In 0.000 0.000 0.000", "N -0.651 -1.293 1.508", "N -0.649 1.950 0.382", "N -0.664 -0.639 -1.886", "N 2.112 -0.002 -0.001", "N -3.044 0.000 0.006", "Al -2.519 1.794 0.356", "Al -0.009 -2.352 -2.043", "Al -2.519 -0.600 -1.734", "Al -2.520 -1.197 1.391", "Al 2.543 1.783 0.350", "Al 2.541 -1.191 1.378", "Al -0.007 0.608 -3.076", "Al 2.549 -0.601 -1.727", "Al 0.005 2.366 2.074", "Al 0.001 -2.971 1.052", "Al 0.006 2.981 -1.025", "Al 0.004 -0.608 3.108", "N -0.592 -3.482 -0.677", "N -0.579 2.332 -2.686", "N 1.917 -2.336 -2.013", "N 1.912 0.584 -3.032", "N -0.585 1.161 3.402", "N 1.902 2.938 -1.009", "N 1.907 2.341 2.039", "N 1.905 -2.936 1.026", "N 1.906 -0.595 3.057"]}, "run_times": ["r²SCAN+rVV10 relaxation of the unit cell in our DFT code, with starts or steps proposed by the learned potential PET-MAD, and its Berry phases (4 atoms): 26 s on 8 vCPUs (AMD EPYC).", "r²SCAN+rVV10 relaxations and elastic bands of a clean wall in our DFT code, with starts or steps proposed by the learned potential PET-MAD (108 atoms): 710 s on 8 vCPUs (AMD EPYC).", "r²SCAN+rVV10 single points in our DFT code, with a search for lower electronic states (108 atoms): 142 s on 8 vCPUs (AMD EPYC).", "r²SCAN+rVV10 relaxations and elastic bands of the clean wall in the defect's cell, in our DFT code, with starts or steps proposed by the learned potential PET-MAD (324 atoms): 7,435 s on 16 vCPUs (AMD EPYC).", "r²SCAN+rVV10 relaxations of the defect with the wall at one place, in our DFT code, with starts or steps proposed by the learned potential PET-MAD, 10 runs (324 atoms): 201 to 496 s each on 16 vCPUs (AMD EPYC, AMD EPYC 9755, Intel Xeon).", "r²SCAN+rVV10 relaxations in our DFT code, where the defect's forms at the wall's places differed, from each other's: 11 s on 16 vCPUs (AMD EPYC).", "r²SCAN+rVV10 elastic bands of one step of the wall, in our DFT code, with starts or steps proposed by the learned potential PET-MAD, 7 runs (324 atoms): 1,728 to 6,997 s each on 16 vCPUs (AMD EPYC, AMD EPYC 9755, Intel Xeon).", "r²SCAN+rVV10 single points in our DFT code, with a search for lower electronic states, 2 runs (324 atoms): 766 to 1,822 s each on 16 vCPUs (AMD EPYC, Intel Xeon).", "r²SCAN relaxation of the unit cell in our DFT code, with starts or steps proposed by the learned potential PET-MAD, and its Berry phases (4 atoms): 22 s on 8 vCPUs (AMD EPYC).", "r²SCAN single points in our DFT code, with a search for lower electronic states, 2 runs (324 atoms): 575 to 1,640 s each on 16 vCPUs (AMD EPYC, Intel Xeon).", "PBEsol relaxation of the unit cell in our DFT code, with starts or steps proposed by the learned potential PET-MAD, and its Berry phases (4 atoms): 20 s on 8 vCPUs (AMD EPYC).", "PBEsol single points in our DFT code, with a search for lower electronic states, 2 runs (324 atoms): 520 to 1,075 s each on 16 vCPUs (AMD EPYC, Intel Xeon).", "LDA relaxation of the unit cell in our DFT code, with starts or steps proposed by the learned potential PET-MAD, and its Berry phases (4 atoms): 17 s on 8 vCPUs (AMD EPYC).", "LDA single points in our DFT code, with a search for lower electronic states, 2 runs (324 atoms): 422 to 861 s each on 16 vCPUs (AMD EPYC, Intel Xeon).", "HSE06 relaxation of the unit cell in our DFT code, with starts or steps proposed by the learned potential PET-MAD (4 atoms): 19 s on 8 vCPUs (AMD EPYC).", "HSE06 single points in our DFT code, with a search for lower electronic states (324 atoms): 206 s on one H200.", "HSE06 single points in our DFT code, with a search for lower electronic states (324 atoms): 381 s on one H100."]}